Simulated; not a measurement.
{"series": "S on P's site in different crystals, at a charge of +1, as a scatterer of heat", "what_changes": "the host, in order of its own conductivity", "about": "These values are gathered from the members' own records, and the series may have further members that aren't given here. A pair of members is compared in the methods that have both. The methods disagree on it if two put it in opposite orders, each by more than any stated margin, and it's otherwise too close to tell if one is within that margin. Signs are counted likewise. A percentage is null where the mean size is within the margin. Agreement between methods doesn't show that they're right.", "quantities": [{"quantity": "the thermal resistivity that 1e20 defects per cm³ add at 300 K, in m K/kW", "methods_and_checks": ["Each value is from VASP's force constants in that method, our T-matrix for one defect, and phono3py's Boltzmann equation, with our own sum over the three lowest branches. HSE06 and PBEsol take part of their force constants from r²SCAN, so the three aren't independent. Scattering by free carriers is left out, and for dopants that give them the measured added resistivity is typically four times r²SCAN's. For other impurities r²SCAN's is typically off by a factor of 1.6, either way. Both missed our pass mark of 1.5. Defects nearly always lower the conductivity, so the tally of signs says little here."], "members": [{"member": "InP", "r²SCAN": 6.17, "HSE06": 5.91, "PBEsol": 6.28}, {"member": "GaP", "r²SCAN": 2.73, "HSE06": 2.67, "PBEsol": 2.61}, {"member": "AlP", "r²SCAN": 0.72, "HSE06": 0.732, "PBEsol": 0.644}, {"member": "BP", "r²SCAN": 0.121, "HSE06": 0.0979, "PBEsol": 0.0897}], "agreement": {"all methods": {"on_each_member's_sign": {"agree": 4, "disagree": 0}, "on_each_pair's_order": {"agree": 6, "disagree": 0}}, "HSE06 against r²SCAN": {"on_each_member's_sign": {"agree": 4, "disagree": 0}, "on_each_pair's_order": {"agree": 6, "disagree": 0}, "mean_difference": -0.0828, "mean_absolute_difference_as_percent_of_the_mean_size": 3.6, "mean_absolute_difference_in_changes_between_members_as_percent_of_their_mean_size": 4.2}, "PBEsol against r²SCAN": {"on_each_member's_sign": {"agree": 4, "disagree": 0}, "on_each_pair's_order": {"agree": 6, "disagree": 0}, "mean_difference": -0.0293, "mean_absolute_difference_as_percent_of_the_mean_size": 3.5, "mean_absolute_difference_in_changes_between_members_as_percent_of_their_mean_size": 3.6}}}, {"quantity": "the fall in the conductivity, as a mean over directions, at 300 K with 1e20 defects per cm³, in per cent", "methods_and_checks": ["Each value is from VASP's force constants in that method, our T-matrix for one defect, and phono3py's Boltzmann equation, with our own sum over the three lowest branches. HSE06 and PBEsol take part of their force constants from r²SCAN, so the three aren't independent. Scattering by free carriers is left out, and for dopants that give them the measured added resistivity is typically four times r²SCAN's. For other impurities r²SCAN's is typically off by a factor of 1.6, either way. Both missed our pass mark of 1.5. Defects nearly always lower the conductivity, so the tally of signs says little here."], "members": [{"member": "InP", "r²SCAN": 28.1, "HSE06": 29.3, "PBEsol": 24.8}, {"member": "GaP", "r²SCAN": 21.9, "HSE06": 23.2, "PBEsol": 20.4}, {"member": "AlP", "r²SCAN": 7.2, "HSE06": 7.3, "PBEsol": 5.2}, {"member": "BP", "r²SCAN": 5.2, "HSE06": 4.8, "PBEsol": 4.1}], "agreement": {"margin": 1.0, "all methods": {"on_each_member's_sign": {"agree": 4, "disagree": 0}, "on_each_pair's_order": {"agree": 6, "disagree": 0}}, "HSE06 against r²SCAN": {"on_each_member's_sign": {"agree": 4, "disagree": 0}, "on_each_pair's_order": {"agree": 6, "disagree": 0}, "mean_difference": 0.55, "mean_absolute_difference_as_percent_of_the_mean_size": 4.8, "mean_absolute_difference_in_changes_between_members_as_percent_of_their_mean_size": 7.4}, "PBEsol against r²SCAN": {"on_each_member's_sign": {"agree": 4, "disagree": 0}, "on_each_pair's_order": {"agree": 6, "disagree": 0}, "mean_difference": -1.98, "mean_absolute_difference_as_percent_of_the_mean_size": 12.7, "mean_absolute_difference_in_changes_between_members_as_percent_of_their_mean_size": 8.5}}}, {"quantity": "the guest's mean stiffness against being moved alone, as a change in per cent from that of the atom that it replaces", "methods_and_checks": ["Each value is from VASP's force constants in that method, our T-matrix for one defect, and phono3py's Boltzmann equation, with our own sum over the three lowest branches. HSE06 and PBEsol take part of their force constants from r²SCAN, so the three aren't independent. Scattering by free carriers is left out, and for dopants that give them the measured added resistivity is typically four times r²SCAN's. For other impurities r²SCAN's is typically off by a factor of 1.6, either way. Both missed our pass mark of 1.5."], "members": [{"member": "InP", "r²SCAN": -38.0, "HSE06": -39.0, "PBEsol": -37.0}, {"member": "GaP", "r²SCAN": -38.0, "HSE06": -38.0, "PBEsol": -37.0}, {"member": "AlP", "r²SCAN": -35.0, "HSE06": -35.0, "PBEsol": -35.0}, {"member": "BP", "r²SCAN": -23.0, "HSE06": -20.0, "PBEsol": -20.0}], "agreement": {"margin": 2.0, "all methods": {"on_each_member's_sign": {"agree": 4, "disagree": 0}, "on_each_pair's_order": {"agree": 3, "disagree": 0, "too_close_to_tell": 3}}, "HSE06 against r²SCAN": {"on_each_member's_sign": {"agree": 4, "disagree": 0}, "on_each_pair's_order": {"agree": 5, "disagree": 0, "too_close_to_tell": 1}, "mean_difference": 0.5, "mean_absolute_difference_as_percent_of_the_mean_size": 3.0, "mean_absolute_difference_in_changes_between_members_as_percent_of_their_mean_size": 25.0}, "PBEsol against r²SCAN": {"on_each_member's_sign": {"agree": 4, "disagree": 0}, "on_each_pair's_order": {"agree": 3, "disagree": 0, "too_close_to_tell": 3}, "mean_difference": 1.25, "mean_absolute_difference_as_percent_of_the_mean_size": 3.7, "mean_absolute_difference_in_changes_between_members_as_percent_of_their_mean_size": 18.8}}}]}